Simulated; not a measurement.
{"formula": "Mg3V5O4(BO3)4", "space_group": "P1", "property": "electric field gradients and quadrupole couplings", "method": {"name": "r²SCAN+U (U = 1 eV on V)", "program": "dft", "known_error": "In our tests on 74 crystals, none a known magnet or with a U, 83 quadrupole couplings lay typically 10% from the measured ones, but small ones can be far off, and in four salts with nearly degenerate d orbitals Fe's Mössbauer splittings were mostly 1.6 to 3 times too large."}, "notes": ["The gradients are for atoms at rest. Vzz is the tensor's principal value of largest size. A coupling is the size of eQVzz/h, for the isotope's tabulated quadrupole moment Q (Stone, IAEA, INDC(NDS)-0833, 2021). A site's number counts its element's sites in the structure's order.", "The gradients are those of the magnetic state, whose order, uneven filling of the orbitals or slight distortion can give a site a gradient or an asymmetry that the structure's symmetry forbids. Where it makes a site's atoms differ, the largest is given. An NQR line leaves out the hyperfine field of that order, which would split it.", "The remaining notes are on the crystal's structure and ground state.", "In our tests on oxides, the gap in r²SCAN with a U missed measured ones by 0.5 eV on average, and was about as often too wide as too narrow.", "r²SCAN+U can choose the wrong magnetic order, or give one to a crystal that really has none.", "With a U, an order of the d orbitals can distort a crystal far more than it really does."], "caution": "Some of these results are doubtful; see the notes after them.", "values": {"sites": {"Mg1": {"Vzz_1e21_V_per_m2": -0.65, "asymmetry": 0.83, "isotope": "25Mg", "quadrupole_coupling_size_MHz": 3.11, "highest_NQR_line_MHz": 0.846}, "Mg2": {"Vzz_1e21_V_per_m2": -0.81, "asymmetry": 0.71, "isotope": "25Mg", "quadrupole_coupling_size_MHz": 3.9, "highest_NQR_line_MHz": 1.08}, "Mg3": {"Vzz_1e21_V_per_m2": -0.63, "asymmetry": 0.54, "isotope": "25Mg", "quadrupole_coupling_size_MHz": 3.03, "highest_NQR_line_MHz": 0.866}, "V1": {"Vzz_1e21_V_per_m2": -5.17, "asymmetry": 0.25, "isotope": "51V", "quadrupole_coupling_size_MHz": 6.5, "highest_NQR_line_MHz": 1.39}, "V2": {"Vzz_1e21_V_per_m2": -6.7, "asymmetry": 0.38, "isotope": "51V", "quadrupole_coupling_size_MHz": 8.42, "highest_NQR_line_MHz": 1.78}, "V3": {"Vzz_1e21_V_per_m2": -7.23, "asymmetry": 0.32, "isotope": "51V", "quadrupole_coupling_size_MHz": 9.09, "highest_NQR_line_MHz": 1.93}, "V4": {"Vzz_1e21_V_per_m2": -7.08, "asymmetry": 0.39, "isotope": "51V", "quadrupole_coupling_size_MHz": 8.9, "highest_NQR_line_MHz": 1.88}, "V5": {"Vzz_1e21_V_per_m2": -2.73, "asymmetry": 0.07, "isotope": "51V", "quadrupole_coupling_size_MHz": 3.43, "highest_NQR_line_MHz": 0.735}, "B1": {"Vzz_1e21_V_per_m2": 2.84, "asymmetry": 0.38, "Vzz_axis": "at 90° to its shortest bond (to O)", "isotope": "11B", "quadrupole_coupling_size_MHz": 2.79, "highest_NQR_line_MHz": 1.43}, "B2": {"Vzz_1e21_V_per_m2": 2.88, "asymmetry": 0.19, "Vzz_axis": "along a", "isotope": "11B", "quadrupole_coupling_size_MHz": 2.82, "highest_NQR_line_MHz": 1.42}, "B3": {"Vzz_1e21_V_per_m2": 2.83, "asymmetry": 0.35, "Vzz_axis": "along a", "isotope": "11B", "quadrupole_coupling_size_MHz": 2.78, "highest_NQR_line_MHz": 1.42}, "B4": {"Vzz_1e21_V_per_m2": 2.82, "asymmetry": 0.34, "Vzz_axis": "along a", "isotope": "11B", "quadrupole_coupling_size_MHz": 2.77, "highest_NQR_line_MHz": 1.41}, "O1": {"Vzz_1e21_V_per_m2": -6.17, "asymmetry": 0.75, "isotope": "17O", "quadrupole_coupling_size_MHz": 3.82, "highest_NQR_line_MHz": 1.05}, "O2": {"Vzz_1e21_V_per_m2": -1.47, "asymmetry": 0.27, "isotope": "17O", "quadrupole_coupling_size_MHz": 0.91, "highest_NQR_line_MHz": 0.269}, "O3": {"Vzz_1e21_V_per_m2": -6.37, "asymmetry": 0.78, "isotope": "17O", "quadrupole_coupling_size_MHz": 3.94, "highest_NQR_line_MHz": 1.08}, "O4": {"Vzz_1e21_V_per_m2": 5.23, "asymmetry": 0.91, "isotope": "17O", "quadrupole_coupling_size_MHz": 3.24, "highest_NQR_line_MHz": 0.869}, "O5": {"Vzz_1e21_V_per_m2": -9.05, "asymmetry": 0.39, "isotope": "17O", "quadrupole_coupling_size_MHz": 5.6, "highest_NQR_line_MHz": 1.63}, "O6": {"Vzz_1e21_V_per_m2": -1.6, "asymmetry": 0.59, "isotope": "17O", "quadrupole_coupling_size_MHz": 0.992, "highest_NQR_line_MHz": 0.281}, "O7": {"Vzz_1e21_V_per_m2": -6.18, "asymmetry": 0.79, "isotope": "17O", "quadrupole_coupling_size_MHz": 3.82, "highest_NQR_line_MHz": 1.05}, "O8": {"Vzz_1e21_V_per_m2": 5.1, "asymmetry": 0.7, "isotope": "17O", "quadrupole_coupling_size_MHz": 3.16, "highest_NQR_line_MHz": 0.878}, "O9": {"Vzz_1e21_V_per_m2": -8.55, "asymmetry": 0.4, "isotope": "17O", "quadrupole_coupling_size_MHz": 5.29, "highest_NQR_line_MHz": 1.54}, "O10": {"Vzz_1e21_V_per_m2": 5.39, "asymmetry": 0.97, "isotope": "17O", "quadrupole_coupling_size_MHz": 3.34, "highest_NQR_line_MHz": 0.887}, "O11": {"Vzz_1e21_V_per_m2": 5.39, "asymmetry": 0.82, "isotope": "17O", "quadrupole_coupling_size_MHz": 3.34, "highest_NQR_line_MHz": 0.909}, "O12": {"Vzz_1e21_V_per_m2": -8.35, "asymmetry": 0.4, "isotope": "17O", "quadrupole_coupling_size_MHz": 5.17, "highest_NQR_line_MHz": 1.51}, "O13": {"Vzz_1e21_V_per_m2": -0.93, "asymmetry": 0.46, "isotope": "17O", "quadrupole_coupling_size_MHz": 0.575, "highest_NQR_line_MHz": 0.166}, "O14": {"Vzz_1e21_V_per_m2": -8.69, "asymmetry": 0.35, "isotope": "17O", "quadrupole_coupling_size_MHz": 5.38, "highest_NQR_line_MHz": 1.58}, "O15": {"Vzz_1e21_V_per_m2": -1.41, "asymmetry": 0.08, "isotope": "17O", "quadrupole_coupling_size_MHz": 0.873, "highest_NQR_line_MHz": 0.262}, "O16": {"Vzz_1e21_V_per_m2": 5.33, "asymmetry": 0.79, "isotope": "17O", "quadrupole_coupling_size_MHz": 3.3, "highest_NQR_line_MHz": 0.904}}}, "structure": {"cell": {"a": 3.096, "b": 9.244, "c": 9.44, "alpha": 90.31, "beta": 90.17, "gamma": 90.38}, "sites": [["Mg", "1a", 0, 0, 0], ["Mg", "1a", 0.032, 0.4952, 0.8783], ["Mg", "1a", 0.4986, 0.2062, 0.3787], ["V", "1a", 0.0015, 0.9788, 0.627], ["V", "1a", 0.0129, 0.482, 0.2521], ["V", "1a", 0.5083, 0.7218, 0.1261], ["V", "1a", 0.5242, 0.219, 0.7502], ["V", "1a", 0.5441, 0.7171, 0.4994], ["B", "1a", 0.0099, 0.9413, 0.3126], ["B", "1a", 0.0295, 0.4375, 0.5611], ["B", "1a", 0.5073, 0.2669, 0.0598], ["B", "1a", 0.5168, 0.7637, 0.8217], ["O", "1a", 0.0004, 0.863, 0.1856], ["O", "1a", 0.0342, 0.5918, 0.0768], ["O", "1a", 0.0357, 0.3631, 0.6892], ["O", "1a", 0.0403, 0.8623, 0.4386], ["O", "1a", 0.0484, 0.5836, 0.5596], ["O", "1a", 0.4876, 0.112, 0.5737], ["O", "1a", 0.4967, 0.3436, 0.1896], ["O", "1a", 0.4966, 0.8446, 0.9466], ["O", "1a", 0.5005, 0.1226, 0.0584], ["O", "1a", 0.5114, 0.8383, 0.6928], ["O", "1a", 0.5291, 0.3453, 0.9342], ["O", "1a", 0.5371, 0.6199, 0.8247], ["O", "1a", 0.5412, 0.6129, 0.3065], ["O", "1a", 0.9934, 0.0847, 0.3169], ["O", "1a", 0.9959, 0.093, 0.8049], ["O", "1a", 0.9997, 0.3604, 0.4343]], "relaxed_in": "r²SCAN+U (U = 1 eV on V)", "starting_structure": "a guess, made by putting other elements into another crystal's structure, and relaxing or resizing it with learned potentials"}, "ground_state": {"method": "r²SCAN+U", "program": "dft", "energy_above_hull_meV_per_atom": 7, "magnetic_order": "antiferromagnetic"}, "notes_on_the_results": {"notes": ["By Löwdin's projections, B1's p orbital along the axis of Vzz holds 0.53 electrons, and the two across it 0.64 each on average; B2's p orbital along the axis of Vzz holds 0.52 electrons, and the two across it 0.64 each on average; B3's p orbital along the axis of Vzz holds 0.53 electrons, and the two across it 0.64 each on average. These counts move charge from anions to cations, so they compare only between sites with like neighbours, and to about 0.03 electron. In our tests an imbalance of under 0.2 electron followed the gradient poorly.", "Where the asymmetry is near 1, Vzz's sign and axis say little.", "The remaining notes are on the crystal's structure and ground state.", "The crystal's relaxation began in space group Pm with 28 atoms in the primitive cell, and didn't keep that symmetry.", "Against the structure on which the magnetic orders were first compared, the lowest one's relaxation shifts atoms by up to 0.11 Å.", "The electrons with a U may settle in several states, and this is the lowest that a search found in this cell."]}, "run_times": {"this_property": ["r²SCAN+U single point with electric field gradients (56 atoms, 80 k-points, spin-polarised): 2.8 min on 16 vCPUs (AMD EPYC).", "r²SCAN+U single point (56 atoms, 80 k-points, spin-polarised): 4.3 min on 16 vCPUs (AMD EPYC).", "Together these used 1.9 vCPU-hours."]}}